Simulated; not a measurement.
{"formula": "HfRh", "space_group": "Pm-3m", "property": "sound speeds, the Debye temperature, and rough estimates of the thermal conductivity", "method": {"name": "Christoffel's equation for sound, starting from the crystal as relaxed in AM05", "program": "VASP 6.6.1", "run_in": "AM05", "by_quantity": ["Debye temperature, longitudinal speed of sound, transverse speed of sound: AM05, from the elastic constants"], "in_general": "The elastic constants, from strained cells in the ground state's own method, give the speeds and the Debye temperature. Cahill's model gives the conductivity of a glass, and Slack's formula a rough one for the crystal, with no scattering calculated and the anharmonicity guessed from Poisson's ratio. In our test on 51 measured crystals, with r²SCAN's elastic constants, Slack's was typically off by a factor of 2.6, either way. The ground state's own program gives the stresses. Our own scripts fit the elastic constants to them, and apply the published formulas."}, "structure": {"cell": {"a": 3.226}, "sites": [["Hf", "1a", 0, 0, 0], ["Rh", "1b", 0.5, 0.5, 0.5]], "relaxed_in": "AM05", "starting_structure": "a measured one from the Crystallography Open Database"}, "values": {"longitudinal_sound_speed_of_a_polycrystal_in_km/s": 4.04, "shear_sound_speed_of_a_polycrystal_in_km/s": 1.28, "Debye_mean_of_the_sound_speeds_in_km/s": 1.3, "highest_sound_speed_in_any_direction_in_km/s": 4.46, "lowest_sound_speed_in_any_direction_in_km/s": 0.49, "acoustic_impedance_of_a_polycrystal_in_MRayl": 56.2, "Debye_temperature_from_the_elastic_constants_in_K": 151, "least_lattice_thermal_conductivity_at_300_K_by_Cahill's_model_in_W/(m_K)": 0.53, "lattice_thermal_conductivity_at_300_K_by_Slack's_formula_in_W/(m_K)": null}, "notes_on_the_results": {"notes": ["Sound, from the elastic constants by VASP's AM05: in a polycrystal 4.04 km/s lengthwise and 1.28 in shear, from a bulk modulus of 196 GPa, a shear modulus of 22.9 GPa and a density of 13.92 g/cm³. Its acoustic impedance is 56.2 MRayl.", "The three waves' speeds in km/s are 3.80, 2.09 and 2.09 along a. Over all directions they range from 0.49 to 4.46.", "Debye temperature: 151 K, from a mean speed of 1.30 km/s, which is over the single crystal's directions and weights the slowest waves most.", "Cahill's model gives 0.53 W/(m K) at 300 K for the conductivity that its lattice would have as a glass, which is roughly the least that it could have.", "In AM05 it is a metal, whose electrons carry and scatter heat, so Slack's estimate is left out."]}, "run_times": {"this_calculation": ["The learned potential PET-OMat, finite-difference Hessian to precondition DFT's relaxation, 2 runs (2 atoms): 1 s each on 4 vCPUs (AMD EPYC).", "VASP, AM05 relaxation in a fixed cell for the elastic constants, 2 runs (2 atoms, 25×25×25 k-mesh, 1 step): 3.0 to 3.7 min each on 16 vCPUs.", "Together these used 1.8 vCPU-hours."]}}